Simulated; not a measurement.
{"formula": "Mg2Pd8In", "space_group": "C2/m", "property": "electric field gradients and quadrupole couplings", "method": {"name": "r²SCAN", "program": "our DFT code", "known_error": "In our tests on 74 crystals, 83 quadrupole couplings of various elements lay typically 10% from the measured ones, and within 25% four times in five, though small ones can be far off."}, "notes": ["The gradients are for atoms at rest. Vzz is the tensor's principal value of largest size. A coupling is the size of eQVzz/h, for the isotope's tabulated quadrupole moment Q (Stone, IAEA, INDC(NDS)-0833, 2021). A site's number counts its element's sites in the structure's order.", "Spin–orbit coupling is left out, which can move the gradients at and beside In. In our tests it moved some heavy elements' by next to nothing, and Bi's in Bi₂Se₃ by over half."], "caution": "Some of these results are doubtful; see the notes after them.", "values": {"sites": {"Mg": {"Vzz_1e21_V_per_m2": -0.34, "asymmetry": 0.28, "isotope": "25Mg", "quadrupole_coupling_size_MHz": 1.65, "highest_NQR_line_MHz": 0.487}, "Pd1": {"Vzz_1e21_V_per_m2": 3.19, "asymmetry": 0.5, "isotope": "105Pd", "quadrupole_coupling_size_MHz": 51.0, "highest_NQR_line_MHz": 14.6}, "Pd2": {"Vzz_1e21_V_per_m2": 3.84, "asymmetry": 0.23, "isotope": "105Pd", "quadrupole_coupling_size_MHz": 61.3, "highest_NQR_line_MHz": 18.2}, "Pd3": {"Vzz_1e21_V_per_m2": -4.93, "asymmetry": 0.83, "isotope": "105Pd", "quadrupole_coupling_size_MHz": 78.7, "highest_NQR_line_MHz": 21.4}, "Pd4": {"Vzz_1e21_V_per_m2": 3.03, "asymmetry": 0.77, "isotope": "105Pd", "quadrupole_coupling_size_MHz": 48.3, "highest_NQR_line_MHz": 13.3}, "In": {"Vzz_1e21_V_per_m2": -3.26, "asymmetry": 0.97, "Vzz_axis": "at 22° to its shortest bond (to Pd)", "isotope": "115In", "quadrupole_coupling_size_MHz": 60.8, "highest_NQR_line_MHz": 9.33}}}, "structure": {"cell": {"a": 14.132, "b": 4.053, "c": 6.202, "beta": 105.5}, "sites": [["Mg", "4i", 0.2775, 0, 0.3472], ["Pd", "4i", 0.0956, 0, 0.4599], ["Pd", "4i", 0.1799, 0, 0.9133], ["Pd", "4i", 0.3567, 0, 0.8072], ["Pd", "4i", 0.4579, 0, 0.2751], ["In", "2a", 0, 0, 0]], "relaxed_in": "r²SCAN", "starting_structure": "a calculated one from the Alexandria database"}, "ground_state": {"method": "r²SCAN", "program": "our DFT code", "energy_above_hull_meV_per_atom": 18, "magnetic_order": "none"}, "notes_on_the_results": {"notes": ["By Löwdin's projections, In's p orbital along the axis of Vzz holds 0.73 electrons, and the two across it 0.70 each on average. These counts move charge from anions to cations, so they compare only between sites with like neighbours, and to about 0.03 electron. In our tests an imbalance of under 0.2 electron followed the gradient poorly.", "The gradient at Pd1, Pd2, Pd3 and Pd4 is what is left of large parts that cancel. In our repeats of gradients over 0.3 × 10²¹ V/m² that passed our other checks, our DFT code's and VASP's sizes differed by over a quarter at 3 of 36 sites of Pd and 12 of 55 of Pt.", "At Mg, Pd1, Pd2, Pd3 and Pd4, a coarser mesh of k-points may change the gradient by up to a quarter, or by 0.04 × 10²¹ V/m² where it is small.", "Where the asymmetry is near 1, Vzz's sign and axis say little."]}, "run_times": {"this_property": ["Our DFT code, r²SCAN single point with electric field gradients, 2 runs (11 atoms): 14 s (576 k-points) and 27 s (1,250 k-points) on 16 vCPUs (AMD EPYC).", "Our DFT code, r²SCAN single point (11 atoms, 576 k-points): 22 s on 16 vCPUs (AMD EPYC).", "Together these used 17 vCPU-minutes."]}}